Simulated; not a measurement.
{"series": "Guests in place of Ni at the (110) twin boundary of NiSi (MnP type)", "what_changes": "the guest", "about": "These values are gathered from the members' own records, and the series may have further members that aren't given here. A pair of members is compared in the methods that have both. The methods disagree on it if two put it in opposite orders, each by more than any stated margin, and it's otherwise too close to tell if one is within that margin. Signs are counted likewise. A percentage is null where the mean size is within the margin. Agreement between methods doesn't show that they're right.", "quantities": [{"quantity": "segregation energy, in eV: the guest's lowest form at the boundary less its lowest in the bulk, so negative where it's bound", "methods_and_checks": [{"for": ["Mg in place of Ni", "Al in place of Ni", "Si in place of Ni", "P in place of Ni", "S in place of Ni", "Cl in place of Ni", "Ti in place of Ni", "Cu in place of Ni", "Zn in place of Ni", "Mo in place of Ni", "Ru in place of Ni", "Ag in place of Ni", "Sn in place of Ni", "W in place of Ni"], "about": "r²SCAN relaxations, from a learned potential's search, with the other methods as single points on those structures, scaled to their own lattices. They're at 0 K, with one guest in a small periodic cell. A guest is kept to its named sort of site, in the bulk too, though it may prefer another. In our tests on 6 cases in conducting compounds, twice the area moved the lowest segregation energy by 0.03 eV on average (3% of the mean size, and at most 0.05 eV), and the change in the work of separation by 0.02 eV on average (2% of the mean size, and at most 0.03 eV). Harder searches on other potentials found a form over 0.05 eV lower, in the bulk or at the boundary, in 1 of 20 random cases, and on the faces in 1 of 20. The wider cells were of NiAl, RuAl and TiN, the searches were in those, ZrN and TaN, and neither had a silicide or an antisite. Too few measurements could be compared to pass or fail our segregation energies in conducting compounds. Against the only one, a loosely measured free energy in NiAl, r²SCAN bound the guest too strongly, by 438% of the measured size."}, {"for": ["Mn in place of Ni", "Co in place of Ni"], "about": "r²SCAN relaxations, from a learned potential's search, with the other methods as single points on those structures, scaled to their own lattices. They're at 0 K, with one guest in a small periodic cell. A guest is kept to its named sort of site, in the bulk too, though it may prefer another. In our tests on 6 cases in conducting compounds, twice the area moved the lowest segregation energy by 0.03 eV on average (3% of the mean size, and at most 0.05 eV), and the change in the work of separation by 0.02 eV on average (2% of the mean size, and at most 0.03 eV). Harder searches on other potentials found a form over 0.05 eV lower, in the bulk or at the boundary, in 1 of 20 random cases, and on the faces in 1 of 20. The wider cells were of NiAl, RuAl and TiN, the searches were in those, ZrN and TaN, and neither had a silicide or an antisite. Too few measurements could be compared to pass or fail our segregation energies in conducting compounds. Against the only one, a loosely measured free energy in NiAl, r²SCAN bound the guest too strongly, by 438% of the measured size."}], "members": [{"member": "Mg in place of Ni", "r²SCAN": -0.86, "PBEsol": -0.8, "RPBE": -0.77}, {"member": "Al in place of Ni", "r²SCAN": -0.66, "PBEsol": -0.64, "RPBE": -0.58}, {"member": "Si in place of Ni", "r²SCAN": -0.44, "RPBE": -0.41}, {"member": "P in place of Ni", "r²SCAN": -0.61, "PBEsol": -0.57}, {"member": "S in place of Ni", "r²SCAN": -0.59, "PBEsol": -0.62}, {"member": "Cl in place of Ni", "r²SCAN": -1.18, "PBEsol": -1.14, "RPBE": -1.16}, {"member": "Ti in place of Ni", "r²SCAN": -0.71, "PBEsol": -0.69, "RPBE": -0.66}, {"member": "Mn in place of Ni", "r²SCAN": -0.14, "PBEsol": -0.09, "RPBE": -0.07}, {"member": "Co in place of Ni", "r²SCAN": -0.01, "PBEsol": -0.03, "RPBE": -0.02}, {"member": "Cu in place of Ni", "r²SCAN": -0.27, "PBEsol": -0.25, "RPBE": -0.26}, {"member": "Zn in place of Ni", "r²SCAN": -0.55}, {"member": "Mo in place of Ni", "r²SCAN": -0.42, "PBEsol": -0.41, "RPBE": -0.4}, {"member": "Ru in place of Ni", "r²SCAN": -0.13, "PBEsol": -0.13, "RPBE": -0.1}, {"member": "Ag in place of Ni", "r²SCAN": -0.4, "PBEsol": -0.36, "RPBE": -0.37}, {"member": "Sn in place of Ni", "r²SCAN": -0.8, "PBEsol": -0.77, "RPBE": -0.75}, {"member": "W in place of Ni", "r²SCAN": -0.42, "PBEsol": -0.41, "RPBE": -0.4}]}, {"quantity": "change in the ideal work of separation, in eV for each guest, when the boundary is parted into two free faces, with the guest in its lowest form on or just under either face", "methods_and_checks": [{"for": ["Mg in place of Ni", "Al in place of Ni", "Si in place of Ni", "P in place of Ni", "S in place of Ni", "Cl in place of Ni", "Ti in place of Ni", "Cu in place of Ni", "Zn in place of Ni", "Mo in place of Ni", "Ru in place of Ni", "Ag in place of Ni", "Sn in place of Ni", "W in place of Ni"], "about": "r²SCAN relaxations, from a learned potential's search, with the other methods as single points on those structures, scaled to their own lattices. They're at 0 K, with one guest in a small periodic cell. A guest is kept to its named sort of site, in the bulk too, though it may prefer another. In our tests on 6 cases in conducting compounds, twice the area moved the lowest segregation energy by 0.03 eV on average (3% of the mean size, and at most 0.05 eV), and the change in the work of separation by 0.02 eV on average (2% of the mean size, and at most 0.03 eV). Harder searches on other potentials found a form over 0.05 eV lower, in the bulk or at the boundary, in 1 of 20 random cases, and on the faces in 1 of 20. The wider cells were of NiAl, RuAl and TiN, the searches were in those, ZrN and TaN, and neither had a silicide or an antisite. Too few measurements could be compared to pass or fail our changes to cohesion in conducting compounds. r²SCAN had the right sign for 0 of 2 guests that mechanical tests find to strengthen NiAl's boundaries, or for 2 of 2 with the guest left where the cut finds it. No other compound was checked."}, {"for": ["Mn in place of Ni", "Co in place of Ni"], "about": "r²SCAN relaxations, from a learned potential's search, with the other methods as single points on those structures, scaled to their own lattices. They're at 0 K, with one guest in a small periodic cell. A guest is kept to its named sort of site, in the bulk too, though it may prefer another. In our tests on 6 cases in conducting compounds, twice the area moved the lowest segregation energy by 0.03 eV on average (3% of the mean size, and at most 0.05 eV), and the change in the work of separation by 0.02 eV on average (2% of the mean size, and at most 0.03 eV). Harder searches on other potentials found a form over 0.05 eV lower, in the bulk or at the boundary, in 1 of 20 random cases, and on the faces in 1 of 20. The wider cells were of NiAl, RuAl and TiN, the searches were in those, ZrN and TaN, and neither had a silicide or an antisite. Too few measurements could be compared to pass or fail our changes to cohesion in conducting compounds. r²SCAN had the right sign for 0 of 2 guests that mechanical tests find to strengthen NiAl's boundaries, or for 2 of 2 with the guest left where the cut finds it. No other compound was checked."}], "members": [{"member": "Mg in place of Ni", "note": "So its faces are metastable, and the value of a guest that disturbs them is unsure by up to about 0.3 eV.", "r²SCAN": -2.34, "PBEsol": -2.48, "RPBE": -1.95}, {"member": "Al in place of Ni", "note": "Relaxed again without the guest, the host of the lowest form on the faces ends in another form, 0.30 eV below the clean parted cell in r²SCAN. The guest's energies there count from that host. If it takes that form only once the guest has gone, they're too high by as much. A form on the faces that relaxed about 0.2 eV lower isn't counted, since in it the guest or a host's atom moved to the other element's site. So its faces are metastable, and the value of a guest that disturbs them is unsure by up to about 0.3 eV.", "r²SCAN": -1.71, "PBEsol": -1.77, "RPBE": -1.43}, {"member": "Si in place of Ni", "note": "So its faces are metastable, and the value of a guest that disturbs them is unsure by up to about 0.3 eV.", "r²SCAN": -2.28, "PBEsol": -2.31, "RPBE": -1.91}, {"member": "P in place of Ni", "note": "So its faces are metastable, and the value of a guest that disturbs them is unsure by up to about 0.3 eV.", "r²SCAN": -2.97, "PBEsol": -2.68, "RPBE": -2.65}, {"member": "S in place of Ni", "note": "So its faces are metastable, and the value of a guest that disturbs them is unsure by up to about 0.3 eV.", "r²SCAN": -4.33, "PBEsol": -4.07, "RPBE": -3.9}, {"member": "Cl in place of Ni", "note": "So its faces are metastable, and the value of a guest that disturbs them is unsure by up to about 0.3 eV.", "r²SCAN": -5.63, "PBEsol": -5.41, "RPBE": -5.13}, {"member": "Ti in place of Ni", "note": "So its faces are metastable, and the value of a guest that disturbs them is unsure by up to about 0.3 eV.", "r²SCAN": -0.75, "PBEsol": -0.74, "RPBE": -0.44}, {"member": "Mn in place of Ni", "note": "So its faces are metastable, and the value of a guest that disturbs them is unsure by up to about 0.3 eV.", "r²SCAN": -0.19, "PBEsol": 0.47, "RPBE": 0.37}, {"member": "Co in place of Ni", "note": "So its faces are metastable, and the value of a guest that disturbs them is unsure by up to about 0.3 eV.", "r²SCAN": 0.08, "PBEsol": 0.09, "RPBE": 0.09}, {"member": "Cu in place of Ni", "note": "So its faces are metastable, and the value of a guest that disturbs them is unsure by up to about 0.3 eV."}, {"member": "Zn in place of Ni", "note": "So its faces are metastable, and the value of a guest that disturbs them is unsure by up to about 0.3 eV.", "r²SCAN": -1.6, "PBEsol": -1.71, "RPBE": -1.51}, {"member": "Mo in place of Ni", "note": "So its faces are metastable, and the value of a guest that disturbs them is unsure by up to about 0.3 eV.", "r²SCAN": 0.04, "PBEsol": 0.03, "RPBE": 0.17}, {"member": "Ru in place of Ni", "note": "So its faces are metastable, and the value of a guest that disturbs them is unsure by up to about 0.3 eV.", "r²SCAN": 0.2, "PBEsol": 0.18, "RPBE": 0.18}, {"member": "Ag in place of Ni", "note": "So its faces are metastable, and the value of a guest that disturbs them is unsure by up to about 0.3 eV.", "r²SCAN": -1.53, "PBEsol": -1.46, "RPBE": -1.45}, {"member": "Sn in place of Ni", "note": "Relaxed again without the guest, the host of the lowest form on the faces ends in another form, 0.30 eV below the clean parted cell in r²SCAN. The guest's energies there count from that host. If it takes that form only once the guest has gone, they're too high by as much. So its faces are metastable, and the value of a guest that disturbs them is unsure by up to about 0.3 eV.", "r²SCAN": -4.14, "PBEsol": -4.07, "RPBE": -3.77}, {"member": "W in place of Ni", "note": "So its faces are metastable, and the value of a guest that disturbs them is unsure by up to about 0.3 eV.", "r²SCAN": 0.02, "PBEsol": 0.01, "RPBE": 0.16}]}]}